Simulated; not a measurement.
{"formula": "Cu2Fe3V(PO4)6", "space_group": "P1", "property": "Bader charges", "method": {"name": "r²SCAN+U (U = 3 eV on Cu, 2.5 eV on Fe and 1 eV on V), with Bader's analysis of the density", "program": "our DFT code", "known_error": "In our tests on over 100 crystals, our DFT code's and VASP's mean charges of an element differed by 0.01 e in the median, and by about 0.3 e at most, in perchlorates, where our DFT code's match a calculation with all the electrons."}, "notes": ["Sites are numbered by element in the order of the structure's list, and are given only where an element's atoms differ by 0.05 e or more.", "A Bader charge is not an oxidation state: in a salt it's usually smaller, and in an alloy it also counts how the atoms share the space.", "Our own script averages the atoms' charges, and gives any maximum of the density on a bond between two like atoms of a non-metal or metalloid to those atoms.", "The remaining notes are on the crystal's structure and ground state.", "In our tests on ten oxides and oxychlorides of divalent Cu, the gap in r²SCAN with a U missed measured ones by 0.4 eV on average, and was from 1.0 too narrow to 0.4 too wide.", "r²SCAN+U can choose the wrong magnetic order, or give one to a crystal that really has none.", "Where Cu is beyond divalent, the gap and the moments can be false: r²SCAN with a U gave both to LaCuO₃, whose films are paramagnetic metals (Wang et al., arXiv:2504.07369, 2025).", "With a U, an order of the d orbitals can distort a crystal far more than it really does."], "caution": "The crystal's structure or ground state is in some doubt; see the notes after the results.", "structure": {"cell": {"a": 8.278, "b": 8.293, "c": 8.543, "alpha": 118.22, "beta": 92.13, "gamma": 118.2}, "sites": [["Cu", "1a", 0, 0, 0], ["Cu", "1a", 0.496, 0, 0.4964], ["Fe", "1a", 0.3628, 0.2893, 0.6448], ["Fe", "1a", 0.6394, 0.7075, 0.3463], ["Fe", "1a", 0.8578, 0.2897, 0.1463], ["V", "1a", 0.1408, 0.7032, 0.844], ["P", "1a", 0.0553, 0.785, 0.5305], ["P", "1a", 0.2482, 0.48, 0.0332], ["P", "1a", 0.4513, 0.1996, 0.2414], ["P", "1a", 0.5476, 0.7909, 0.7449], ["P", "1a", 0.7582, 0.5222, 0.964], ["P", "1a", 0.9456, 0.206, 0.463], ["O", "1a", 0.0225, 0.5674, 0.3863], ["O", "1a", 0.0819, 0.823, 0.7303], ["O", "1a", 0.0859, 0.2991, 0.0494], ["O", "1a", 0.1046, 0.1876, 0.524], ["O", "1a", 0.1711, 0.5887, 0.9674], ["O", "1a", 0.2495, 0.0151, 0.0767], ["O", "1a", 0.2535, 0.9669, 0.5505], ["O", "1a", 0.3211, 0.3734, 0.8858], ["O", "1a", 0.3753, 0.7962, 0.8169], ["O", "1a", 0.401, 0.6738, 0.2255], ["O", "1a", 0.4425, 0.1665, 0.405], ["O", "1a", 0.4815, 0.4172, 0.2971], ["O", "1a", 0.5073, 0.5672, 0.672], ["O", "1a", 0.5437, 0.8323, 0.5887], ["O", "1a", 0.6003, 0.3356, 0.7718], ["O", "1a", 0.6064, 0.172, 0.1698], ["O", "1a", 0.7021, 0.6551, 0.1164], ["O", "1a", 0.7416, 0.9652, 0.9094], ["O", "1a", 0.7456, 0.0422, 0.455], ["O", "1a", 0.8421, 0.4258, 0.0243], ["O", "1a", 0.8868, 0.8034, 0.493], ["O", "1a", 0.9186, 0.6946, 0.9288], ["O", "1a", 0.9375, 0.1757, 0.2729], ["O", "1a", 0.9956, 0.4414, 0.6234]], "relaxed_in": "r²SCAN+U (U = 3 eV on Cu, 2.5 eV on Fe and 1 eV on V)", "starting_structure": "a calculated one from the Materials Project"}, "values": {"mean_charges_e": {"Cu": 1.38, "Fe": 2.07, "V": 2.45, "P": 3.9, "O": -1.45}, "charges_of_unlike_sites_e": {"O1": -1.49, "O2": -1.37, "O3": -1.47, "O4": -1.49, "O5": -1.29, "O6": -1.42, "O7": -1.46, "O8": -1.49, "O9": -1.3, "O10": -1.49, "O11": -1.48, "O12": -1.49, "O13": -1.49, "O14": -1.48, "O15": -1.49, "O16": -1.5, "O17": -1.49, "O18": -1.48, "O19": -1.47, "O20": -1.49, "O21": -1.49, "O22": -1.38, "O23": -1.5, "O24": -1.29}, "mean_basin_volumes_Å3": {"Cu": 10.4, "Fe": 7.5, "V": 6.3, "P": 2.8, "O": 14.9}}, "ground_state": {"method": "r²SCAN+U", "program": "our DFT code", "energy_above_hull_meV_per_atom": 49, "magnetic_order": "ferrimagnetic"}, "notes_on_the_results": {"notes": ["The remaining notes are on the crystal's structure and ground state.", "The crystal's relaxation began in space group R3 with 36 atoms in the primitive cell, and didn't keep that symmetry."]}, "run_times": {"this_property": ["Our DFT code, r²SCAN+U single point with Bader charges (36 atoms, 120 k-points, spin-polarised): 2.9 min on 16 vCPUs (AMD EPYC)."]}}